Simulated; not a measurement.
{"formula": "BiNb3(PO4)6", "space_group": "R3", "property": "piezoelectric response", "method": {"name": "r²SCAN, from the Berry phases and stresses of strained cells, the Born charges and the vibrations at Γ, at 0 K", "program": "dft", "known_error": "In our tests of r²SCAN on three crystals like wurtzite, d₃₃ was 2 to 20% from the measured one, and a soft crystal's coefficients, or those whose electrons' and atoms' parts largely cancel, can be much further off."}, "notes": ["The coefficients are the independent ones of one domain, in Voigt's notation, with x along a and y in the plane of a and b. e is for a held strain, and d for a free crystal. Both change sign in the inverted crystal.", "The values leave out spin–orbit coupling."], "structure": {"cell": {"a": 8.758, "c": 22.459}, "sites": [["Bi", "3a", 0, 0, -0.0001], ["Nb", "3a", 0, 0, 0.2231], ["Nb", "3a", 0, 0, 0.5047], ["Nb", "3a", 0, 0, 0.7228], ["P", "9b", 0.0457, 0.3791, 0.7817], ["P", "9b", 0.0783, 0.6922, 0.2803], ["O", "9b", 0.0231, 0.2037, 0.4608], ["O", "9b", 0.021, 0.8328, 0.2747], ["O", "9b", 0.0599, 0.2111, 0.7702], ["O", "9b", 0.0666, 0.2326, 0.0628], ["O", "9b", 0.1579, 0.7494, 0.6148], ["O", "9b", 0.1577, 0.4712, 0.8376], ["O", "9b", 0.1907, 0.7202, 0.2248], ["O", "9b", 0.1959, 0.7358, 0.3363]], "relaxed_in": "r²SCAN", "starting_structure": "a guess, made by putting other elements into another crystal's structure, and relaxing or resizing it with learned potentials"}, "values": {"largest_longitudinal_e_C_per_m2": 0.24, "largest_longitudinal_d_pC_per_N": 2.2, "largest_shear_d_pC_per_N": 4.3, "size_of_hydrostatic_d_pC_per_N": 3.0, "largest_longitudinal_g_mV_m_per_N": 20.5, "largest_thickness_coupling_k2_percent": 0.4, "largest_shear_thickness_coupling_k2_percent": 0.3, "largest_clamped_film_e31f_C_per_m2": 0.22, "largest_harvesting_figure_GPa": 0.45, "e_C_per_m2": {"e11": 0.01, "e14": 0.05, "e15": 0.07, "e22": 0.13, "e31": 0.24, "e33": 0.07}, "d_pC_per_N": {"d11": 0.3, "d14": 1.1, "d15": 0.6, "d22": 1.6, "d31": 2.4, "d33": -1.7}, "elastic_constants_GPa": {"C11": 104, "C12": 30.5, "C13": 41.5, "C33": 70.5, "C44": 44.9, "C14": -14.9, "C15": 1.4}}, "ground_state": {"method": "r²SCAN", "program": "dft", "energy_above_hull_meV_per_atom": 0, "magnetic_order": "none"}, "notes_on_the_results": {"notes": ["The longitudinal e is largest in size along (x, y, z) = (0.00, 0.87, 0.49), at +0.24 C/m². Of that, +0.01 comes from the electrons with the atoms held, and +0.23 from the atoms' shifts, to which the vibration at 916 cm⁻¹ (64% O and 35% P, by kinetic energy) gives +0.12.", "A plate's most nearly longitudinal thickness vibration has a coupling k² of up to 0.4%, with the plate's normal along (x, y, z) = (0.00, 0.84, 0.54). Along it, the static permittivity with the cell held is 11.9, and the stiffness against stretching is 132 GPa. A shear thickness vibration's k² is up to 0.3%, with the normal along (x, y, z) = (−1.00, 0.00, 0.04). Its motion is along (x, y, z) = (0.05, −0.61, 0.79), with an e of 0.14 C/m² in size and a stiffness at zero field of 56.2 GPa. The static permittivity along that normal is 12.1.", "In a film that its substrate holds in the plane, the transverse coefficient e₃₁,f, which is the charge on its faces for a stretch in the plane, is up to 0.22 C/m² in size, with the film's normal along (x, y, z) = (0.00, −0.48, 0.88). With that normal, e₃₁,f is +0.22 C/m² for a stretch along (x, y, z) = (0.99, 0.10, 0.05), against +0.09 for one across that. Of the +0.22, +0.12 comes from the electrons with the atoms held, and +0.10 from the atoms' shifts, to which the vibration at 177 cm⁻¹ (49% O, 29% Nb and 18% P, by kinetic energy) gives +0.19. The harvesting figure e₃₁,f²/ε is up to 0.45 GPa, with the normal along (x, y, z) = (0.00, −0.46, 0.89), where the film's relative permittivity is 11.6.", "In size, the largest longitudinal d is 2.2 pC/N, along (x, y, z) = (−0.06, 0.95, 0.32). The largest voltage coefficient g of a plate with electrodes on its faces, which is d over the free crystal's permittivity, both along its normal, is 20.5 mV m/N, along (x, y, z) = (−0.06, 0.94, 0.32). The largest shear coefficient of any cut is 4.3 pC/N in size, with the field along (x, y, z) = (0.00, 0.63, 0.78), and the shear in a plane that contains the field. The hydrostatic coefficient, which is the polarisation that an equal pressure on all sides gives, is 3.0 pC/N in size. For a field along the polar axis, in whichever sense gives the larger result, the least of the three principal strain coefficients is −1.7 pC/N.", "The remaining notes are on the crystal's structure and ground state.", "Without spin–orbit coupling, a wide gap in r²SCAN of an oxide of Bi is typically within about 10% of the measured edge of absorption."]}, "run_times": {"this_property": ["r²SCAN DFPT Γ-point phonons, permittivity and Born charges with their ground state (34 atoms, 3×3×3 k-mesh, further k-points of its own for the field's response): 78 s on 16 vCPUs (AMD EPYC).", "r²SCAN single point with Berry-phase polarisation (34 atoms, 3×3×3 k-mesh): 16 s on 4 vCPUs (AMD EPYC).", "r²SCAN single point with Berry-phase polarisation, 4 runs (34 atoms, 3×3×3 k-mesh): 14 to 33 s each on 16 vCPUs, summing to 86 s.", "Together these used 45 vCPU-minutes."]}}